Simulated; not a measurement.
{"material": "amorphous Zn₅₄In₄₆ oxide", "family": "amorphous oxide semiconductors", "design": {"base": "Zn", "second": "In", "second_percent": 46, "third": null, "third_percent": 0, "fourth": null, "fourth_percent": 0}, "nominal_atomic_percent": {"In": 20.63, "O": 55.16, "Zn": 24.22}, "method": "One cell of this glass, which learned potentials quenched from the melt and DFT then relaxed. One cell's values scatter about the glass's. Springs kept the hot anions from pairing. So fast a quench leaves more disorder than a real glass has, and the composition may really crystallise or unmix. VASP then calculated the cells in r²SCAN+rVV10 at one k-point, without spin. A cell counts as relaxed if no force is over 0.15 eV/Å. A learned potential proposes how the ions follow a strain or a field, and directions in which it slides are pinned. That can leave one cell's modulus a fifth too high. The moduli are Voigt's averages, an upper bound. Neighbours are counted within 1.32 times the cation's usual distance to its three nearest anions, and their means are over the cations. The mean bond length averages each kind of bond's median. The formation energy is from the elements' crystals and molecules, whose runs had their own cutoff and k-meshes, with no correction. The electrons' responses are plain r²SCAN's. ε∞ is from our DFT code, by perturbation theory on a 3×3×3 mesh, with the cells as VASP had relaxed them. The ions' part of κ is VASP's, with Born charges from a finite field at one k-point. The spectrum is VASP's, of independent electrons on a 3×3×3 mesh, with the empty bands raised by HSE06's shift. Tauc's line is fitted where α is 30,000 to 200,000 per cm, and no gap is given where it ends well below the cells' lowest transitions. The index is at 633 nm, from our DFT code's ε∞, with that spectrum's dispersion.", "check_against_measurements": {"summary": "Against measurements on dense films and bulk glasses of oxides and oxynitrides, this method's mean error, and its root-mean-square error in a change, were: density 1% low and 5% (45 cases); Young's modulus 18% low and 21% (29 cases); index 1% high and 3% (34 cases); dielectric constant κ 3% low and 37% (76 cases); Tauc gap 13% low and 23% (31 cases, and 1 with no value). Over amorphous materials of all sorts, they were 1% high and 2% for 50 bond lengths, and 1% high and 13% for 53 coordination numbers. No formation energy or thermal conductivity was compared. Those cases had ε∞ from VASP's finite field at one k-point, so the index and κ with our DFT code's ε∞ haven't been compared with measurements.", "properties": {"density": {"bar": "met", "least_change_taken_as_resolved": "12%"}, "Young's modulus": {"bar": "missed, with an error in a change of 21% (23% among films), against a bar of 11% and 64% for predicting no change", "least_change_taken_as_resolved": "26%"}, "refractive index": {"bar": "missed, with an error in a change of 4.1% among films, against a bar of 3.5% and 19% for predicting no change", "least_change_taken_as_resolved": "7%"}, "dielectric constant κ": {"bar": "missed, with an error in a change of 37% (45% among films), against a bar of 15% and 90% for predicting no change", "least_change_taken_as_resolved": "57%"}, "mean bond length": {"bar": "missed, with an error in a change of 2.7% among films, against a bar of 2% and 22% for predicting no change", "least_change_taken_as_resolved": "4%"}, "mean coordination number": {"bar": "missed, with an error in a change of 13% (15% among films), against a bar of 10% and 69% for predicting no change", "least_change_taken_as_resolved": "17%"}}}, "atoms_in_the_cell": {"In": 20, "O": 54, "Zn": 24}, "density_g_per_cm3": 6.274, "youngs_modulus_gpa": 101.797, "mean_coordination": 4.75, "mean_bond_length_angstrom": 2.064, "formation_energy_ev_per_atom": -1.653, "static_dielectric_constant": 13.789, "refractive_index": 2.235, "bulk_modulus_gpa": 111.106, "shear_modulus_gpa": 37.778, "electronic_dielectric_constant": 4.559, "hse06_gap_between_levels_at_gamma_ev": 1.882, "failures": [], "structure_from_the_learned_potential": {"cubic_cell_side_angstrom": 10.807, "positions_angstrom": {"In": [[5.235, 6.94, 3.438], [5.343, 9.604, 10.46], [7.328, 6.992, 0.763], [0.616, 4.405, 4.944], [2.1, 1.192, 3.928], [8.352, 5.742, 6.257], [3.63, 3.237, 10.117], [8.182, 0.14, 9.767], [1.212, 5.343, 0.144], [10.608, 9.607, 3.823], [10.805, 1.548, 6.375], [9.728, 2.145, 1.972], [5.725, 1.339, 1.808], [5.037, 0.233, 5.24], [6.937, 3.526, 10.522], [3.555, 4.205, 2.995], [2.856, 0.405, 8.503], [7.786, 10.018, 2.72], [6.1, 5.972, 8.742], [5.668, 7.914, 6.383]], "O": [[2.055, 5.419, 3.727], [0.996, 1.097, 2.126], [3.871, 2.32, 8.229], [6.722, 6.559, 4.991], [8.527, 8.245, 10.434], [4.198, 4.329, 5.231], [6.696, 8.202, 2.523], [10.12, 3.574, 6.708], [1.791, 2.612, 5.459], [5.537, 2.0, 6.233], [6.423, 0.682, 3.634], [2.456, 6.816, 10.127], [3.698, 2.133, 2.748], [2.289, 1.576, 10.292], [9.862, 1.155, 0.042], [3.49, 10.598, 6.657], [8.753, 9.045, 4.65], [2.885, 4.421, 0.923], [5.399, 5.074, 2.469], [5.578, 7.507, 10.486], [7.047, 10.65, 0.792], [7.663, 5.41, 10.176], [7.612, 3.661, 4.598], [4.388, 6.732, 7.599], [9.681, 9.309, 1.989], [0.589, 3.982, 9.562], [0.425, 9.267, 10.231], [10.591, 3.683, 3.048], [1.482, 8.52, 7.335], [6.408, 9.727, 5.953], [0.773, 0.057, 5.139], [9.108, 9.791, 8.121], [4.992, 4.791, 9.999], [7.596, 2.158, 9.014], [4.287, 10.577, 1.235], [3.684, 7.347, 2.06], [1.637, 9.109, 1.899], [0.748, 0.822, 8.175], [1.532, 5.508, 6.568], [8.202, 5.994, 2.398], [8.696, 1.214, 6.28], [9.866, 6.015, 4.776], [1.108, 8.134, 4.558], [4.018, 7.636, 5.035], [7.656, 2.866, 1.611], [3.425, 10.361, 4.052], [6.256, 10.554, 8.874], [9.905, 6.526, 7.584], [0.24, 6.535, 1.493], [7.273, 7.247, 7.583], [3.395, 9.433, 9.522], [7.057, 4.445, 7.288], [5.309, 2.227, 0.032], [9.162, 0.759, 3.385]], "Zn": [[2.776, 1.031, 1.229], [3.575, 2.869, 6.397], [0.193, 4.91, 7.936], [0.435, 7.197, 6.183], [3.298, 5.979, 5.887], [3.514, 9.279, 2.478], [2.419, 9.285, 5.624], [0.244, 9.635, 8.338], [1.769, 7.208, 2.914], [8.297, 2.883, 7.349], [4.13, 6.242, 0.39], [2.92, 7.735, 8.409], [0.428, 2.034, 9.75], [8.823, 7.831, 8.601], [2.164, 8.632, 0.075], [7.189, 4.352, 2.87], [6.027, 3.884, 5.652], [10.172, 8.023, 0.581], [8.179, 7.35, 3.89], [5.803, 1.473, 8.132], [0.222, 10.472, 0.97], [7.934, 1.775, 4.531], [9.99, 5.463, 2.757], [8.246, 10.056, 6.364]]}}, "structure_relaxed_by_dft": {"cubic_cell_side_angstrom": 10.777, "positions_angstrom": {"In": [[5.222, 6.921, 3.438], [5.325, 9.578, 10.433], [7.296, 6.993, 0.763], [0.606, 4.394, 4.927], [2.1, 1.185, 3.91], [8.325, 5.7, 6.242], [3.606, 3.225, 10.078], [8.161, 0.1, 9.743], [1.203, 5.32, 0.167], [10.612, 9.567, 3.789], [10.77, 1.541, 6.337], [9.693, 2.139, 1.96], [5.712, 1.339, 1.798], [5.029, 0.238, 5.227], [6.917, 3.513, 10.484], [3.552, 4.19, 2.987], [2.85, 0.396, 8.474], [7.768, 9.997, 2.73], [6.082, 5.957, 8.723], [5.65, 7.904, 6.372]], "O": [[2.033, 5.385, 3.697], [0.991, 1.125, 2.116], [3.852, 2.317, 8.195], [6.7, 6.539, 4.98], [8.477, 8.262, 10.398], [4.185, 4.334, 5.197], [6.653, 8.196, 2.516], [10.083, 3.571, 6.68], [1.783, 2.606, 5.436], [5.525, 2.004, 6.208], [6.408, 0.694, 3.629], [2.435, 6.788, 10.112], [3.709, 2.123, 2.747], [2.278, 1.553, 10.252], [9.82, 1.15, 0.041], [3.528, 10.517, 6.662], [8.759, 9.017, 4.635], [2.866, 4.383, 0.927], [5.385, 5.07, 2.435], [5.554, 7.482, 10.445], [7.03, 10.625, 0.797], [7.648, 5.404, 10.159], [7.611, 3.689, 4.606], [4.373, 6.71, 7.579], [9.646, 9.291, 1.974], [0.581, 3.961, 9.553], [0.426, 9.249, 10.197], [10.542, 3.677, 3.04], [1.48, 8.49, 7.309], [6.406, 9.696, 5.904], [0.781, 0.049, 5.121], [9.088, 9.763, 8.089], [4.968, 4.775, 9.969], [7.584, 2.135, 9.001], [4.279, 10.546, 1.236], [3.663, 7.318, 2.062], [1.624, 9.112, 1.915], [0.75, 0.825, 8.133], [1.527, 5.481, 6.548], [8.175, 5.995, 2.383], [8.671, 1.212, 6.264], [9.829, 6.011, 4.762], [1.112, 8.091, 4.545], [3.999, 7.628, 5.022], [7.626, 2.859, 1.61], [3.422, 10.329, 4.05], [6.234, 10.512, 8.841], [9.876, 6.499, 7.565], [0.236, 6.535, 1.49], [7.253, 7.228, 7.558], [3.38, 9.399, 9.508], [7.016, 4.428, 7.29], [5.284, 2.213, 0.018], [9.15, 0.768, 3.389]], "Zn": [[2.772, 1.02, 1.217], [3.559, 2.875, 6.373], [0.205, 4.888, 7.924], [0.42, 7.177, 6.164], [3.291, 5.97, 5.898], [3.519, 9.251, 2.475], [2.439, 9.233, 5.604], [0.247, 9.609, 8.301], [1.769, 7.181, 2.906], [8.271, 2.864, 7.339], [4.123, 6.209, 0.401], [2.903, 7.707, 8.397], [0.414, 2.013, 9.714], [8.803, 7.807, 8.573], [2.158, 8.605, 0.092], [7.173, 4.348, 2.864], [6.002, 3.882, 5.641], [10.133, 8.01, 0.566], [8.171, 7.33, 3.886], [5.797, 1.47, 8.108], [0.229, 10.464, 0.956], [7.912, 1.791, 4.524], [9.96, 5.468, 2.749], [8.237, 10.022, 6.334]]}}, "run_times": ["r²SCAN response to a field in our DFT code, 4 runs (96 to 98 atoms): 30 to 36 s each on one H100."]}